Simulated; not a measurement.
{"formula": "Gd2Hf2O5S2", "space_group": "I4/mmm", "property": "lattice thermal conductivity", "of": {"temperature_K": 600}, "method": {"name": "the phonons' Boltzmann equation with three-phonon, four-phonon and isotope scattering but none by spins, and wave-like tunnelling between branches, on forces from r²SCAN", "program": "The DFT code, phono3py 4.13 and FourPhonon 1.3, with our own scripts for the force constants", "known_error": "In our test of r²SCAN near 300 K on 7 crystals with such strongly damped phonons, it was typically a factor of 1.4 from the measured value, and mostly too low. None of those was a metal or a magnet, or held hydrogen."}, "notes": ["The crystal is taken as perfectly ordered, and any mixing of its elements on one kind of site, as in a solid solution, would usually lower the conductivity, and greatly if their masses differ widely.", "The conductivity is a mean over directions, for the perfect lattice as it is at 0 K, whether or not that survives to this temperature.", "The force constants were fitted to the forces in 42 randomly displaced supercells, with Born charges found by perturbation theory with PBEsol, on the crystal as relaxed in that.", "The strongest bonds set the cubic forces' share, which says little of a loosely held atom.", "The carriers' medians are weighted by the heat that each mode carries, and that of the free path needn't be the product of the other two. These medians follow whichever modes still carry the heat, so more scattering can raise them.", "The carriers' speed along a direction is only its part that way, and the figures that name no direction are of the mean.", "Branches are counted from the lowest at each wavevector.", "The phonons' mesh has 726 wavevectors, and a listed mode's share of the heat is that of all its equivalent wavevectors together. The modes nearest Γ also stand for the longer waves that the mesh misses, so their shares, and those of the lowest frequencies, depend on the mesh.", "Tunnelling between branches is in the conductivity, and is left out of the shares of the heat and of the medians.", "The heat capacity and the diffusivity too are the vibrations' alone.", "Wavevectors q are in the reciprocal axes of the conventional cell.", "The values leave out spin–orbit coupling.", "The remaining notes are on the crystal's structure and ground state.", "The gap in r²SCAN is typically 20 to 30% too narrow, by our tests.", "r²SCAN can choose the wrong magnetic order, or give one to a crystal that really has none."], "caution": "Some of these results are doubtful; see the notes after them.", "values": {"conductivity_W_per_m_K": 3.4, "conductivity_by_axis_W_per_m_K": {"a": 4.1, "b": 4.1, "c": 2.0}, "isotopically_pure_conductivity_W_per_m_K": 3.4, "conductivity_in_100_nm_grains_W_per_m_K": 2.6, "conductivity_by_axis_within_one_100_nm_grain_W_per_m_K": {"a": 3.2, "b": 3.2, "c": 1.3}, "frequency_below_which_heat_is_carried_in_100_nm_grains_cm-1": {"50%": 69, "90%": 298}, "percent_of_heat_by_the_lowest_three_branches_in_100_nm_grains": 52, "lattice_thermal_diffusivity_mm2_per_s": 1.5, "isochoric_heat_capacity_MJ_per_m3_K": 2.35, "heat_carriers": {"median_free_path_nm": 21, "median_speed_km_per_s": 2.7, "median_lifetime_ps": 7.6, "percent_of_heat_capacity_that_carries_half_the_heat": 0.93}, "heat_carriers_along_the_best_direction": {"median_speed_km_per_s": 2.2, "median_lifetime_ps": 7.1, "percent_of_heat_capacity_that_carries_half_the_heat": 0.74}, "heat_carriers_along_the_worst_direction": {"median_speed_km_per_s": 1.9, "median_lifetime_ps": 21, "percent_of_heat_capacity_that_carries_half_the_heat": 0.08}, "frequency_below_which_heat_is_carried_cm-1": {"50%": 58, "90%": 235}, "percent_of_heat_by_frequency_cm-1": {"0 to 50": 45, "50 to 100": 33, "100 to 150": 7, "150 to 200": 3, "200 to 250": 3, "250 to 300": 2, "300 to 350": 1, "350 to 400": 2, "over 400": 4}, "percent_of_heat_by_branch": {"1": 24, "2": 23, "3": 15, "4": 7, "5": 9, "6": 1, "7 to 33": 20}, "modes_that_carry_the_most_heat": [{"branch": 1, "at": "q = (1/11, 0, 0)", "equivalent_wavevectors": 4, "frequency_cm-1": 19, "speed_km_per_s": 2.7, "lifetime_ps": 63, "percent_of_heat": 4.2}, {"branch": 3, "at": "q = (1/11, 0, 0)", "equivalent_wavevectors": 4, "frequency_cm-1": 44, "speed_km_per_s": 5.4, "lifetime_ps": 15, "percent_of_heat": 3.9}, {"branch": 3, "at": "q = (1/11, 0, 1/3)", "equivalent_wavevectors": 8, "frequency_cm-1": 49, "speed_km_per_s": 5.2, "lifetime_ps": 8.9, "percent_of_heat": 3.4}, {"branch": 2, "at": "q = (0, 0, 1/3)", "equivalent_wavevectors": 2, "frequency_cm-1": 11, "speed_km_per_s": 2.2, "lifetime_ps": 280, "percent_of_heat": 3.0}, {"branch": 1, "at": "q = (0, 0, 1/3)", "equivalent_wavevectors": 2, "frequency_cm-1": 11, "speed_km_per_s": 2.2, "lifetime_ps": 280, "percent_of_heat": 3.0}, {"branch": 2, "at": "q = (1/11, 0, 1/3)", "equivalent_wavevectors": 8, "frequency_cm-1": 28, "speed_km_per_s": 3.1, "lifetime_ps": 21, "percent_of_heat": 2.9}, {"branch": 2, "at": "q = (1/11, 1/11, 1/3)", "equivalent_wavevectors": 8, "frequency_cm-1": 38, "speed_km_per_s": 3.1, "lifetime_ps": 24, "percent_of_heat": 2.9}, {"branch": 1, "at": "q = (1/11, 0, 1/3)", "equivalent_wavevectors": 8, "frequency_cm-1": 25, "speed_km_per_s": 2.7, "lifetime_ps": 22, "percent_of_heat": 2.2}], "heat_capacity_weighted_anharmonic_linewidth_percent_of_frequency": 5.5, "cubic_forces_at_classical_thermal_displacements_percent_of_harmonic": 20, "four_phonon_percent_of_heat_carrying_phonons_scattering": 11, "tunnelling_percent_of_conductivity": 11}, "structure": {"cell": {"a": 3.935, "c": 23.741}, "sites": [["Gd", "4e", 0, 0, 0.3282], ["Hf", "4e", 0, 0, 0.0817], ["O", "2a", 0, 0, 0], ["O", "8g", 0, 0.5, 0.106], ["S", "4e", 0, 0, 0.2066]], "relaxed_in": "r²SCAN", "starting_structure": "a calculated one, made by putting other elements into a structure from the Materials Project or the Crystallography Open Database and relaxing it with the learned potential PET-OMat"}, "ground_state": {"method": "r²SCAN", "program": "dft", "energy_above_hull_meV_per_atom": 8, "magnetic_order": "antiferromagnetic"}, "notes_on_the_results": {"notes": ["The forces are those of the antiferromagnetic state that was calculated, at 0 K. Its spins then have less symmetry than the crystal, so the fit averages the force constants over their domains, and misses the harmonic forces by 1.1%. Heat that the spins carry is left out, and so is their scattering of phonons. That scattering would lower the lattice's part, above all where the spins are disordered. In our test at 300 K, MnF₂, MnO and MnTe, and NiO and Fe₂O₃ with a U, came out at 0.7 to 1.4 times their measured conductivities, but Cr₂O₃ at 3.4 times.", "The conductivity would be 12% higher without four-phonon scattering, and unchanged in the relaxation-time approximation.", "Our own correction for the longest sound waves, which phono3py's mesh samples poorly, gives 11% of the conductivity.", "The grains' walls are taken to scatter every phonon. The conductivity in grains includes 0.39 W/(m K) of tunnelling, which was calculated again with the walls' scattering added to the modes' widths. The values by axis within one grain include tunnelling.", "Tunnelling isn't calculated again for the mean values without four-phonon scattering and with one isotope of each element, but is held at 0.38 W/(m K).", "By the fitted force constants, the lowest optical mode at Γ is 48 cm⁻¹, moving the atoms mostly perpendicular to c, with 48% of its kinetic energy on Hf and 41% on Gd; and the lowest mode of the waves that double the cell, at the zone-boundary point q = (0, 0, 1), is 25 cm⁻¹, moving the atoms mostly perpendicular to c, with 44% of its kinetic energy on Gd and 39% on Hf. Under 40 cm⁻¹ the fit can be off by tens of cm⁻¹, and can hide a weak instability. A mode can be low because its atoms are heavy, so these shares needn't show which atom is held most loosely.", "At 600 K its phonons are strongly damped. Heat then also shifts their frequencies, which is left out, and can change the value by a third or more.", "A separate calculation of its harmonic spectrum, by frozen waves, found no imaginary mode at its own wavevectors."]}, "run_times": {"this_property": ["Drawing of randomly displaced supercells: 1 s on 4 vCPUs (AMD EPYC).", "r²SCAN single point, 46 runs (spin-polarised): from 17 s (66 atoms, 4 k-points) to 83 s (110 atoms, 6 k-points) on 16 vCPUs, summing to 24 min.", "PBEsol single point (22 atoms, 36 k-points, spin-polarised): 56 s on 4 vCPUs (Intel Xeon).", "PBEsol single point (22 atoms, 120 k-points, spin-polarised): 13 s on 16 vCPUs (AMD EPYC).", "PBEsol relaxation (22 atoms, 36 k-points, spin-polarised, 6 steps): 10 s on 16 vCPUs (AMD EPYC).", "PBEsol single point with band energies, 2 runs (22 atoms, 120 k-points, spin-polarised): 19 s (bands at 10 k-points) and 33 s (bands at 75 k-points) on 16 vCPUs (AMD EPYC).", "PBEsol DFPT permittivity and Born charges with their ground state (22 atoms, 48 k-points, further k-points of its own for the field's response, spin-polarised): 1.7 min on 16 vCPUs (AMD EPYC).", "phono3py and FourPhonon, phonon Boltzmann transport with three-phonon scattering and randomly sampled four-phonon processes, after a fit of force constants to given forces (11 atoms, 726 three-phonon q-points): 3.5 min on 16 vCPUs (AMD EPYC).", "Together these used 8.3 vCPU-hours."]}}